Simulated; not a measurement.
{"formula": "Sr2NpZrS6", "space_group": "P2_1/c", "property": "Mössbauer parameters", "of": {"nucleus": "237Np"}, "method": {"name": "r²SCAN+rVV10", "program": "dft", "known_error": "In our tests its isomer shifts missed 6 measured ones by 6 mm/s on average, of a range of 92."}, "notes": ["The parameters are for atoms at rest. They are calculated with harder PAW data than usual. Velocities are for the γ ray of 59.54 keV. The coupling is eQVzz, for the ground level's tabulated quadrupole moment Q of +3886 mb (Stone, IAEA, INDC(NDS)-0833, 2021).", "The isomer shift is against NpAl₂, from the density at the nucleus by a straight line that is fitted to the measured shifts of 6 sites. So few sites, of which only one is in a metal, make the known error itself unsure. The one of Np(VI) was missed by 16 mm/s when it was left out of the fit. We haven't compared this nucleus's calculated couplings with measured ones.", "Spin–orbit coupling is left out, which can move the gradients at and beside Np. In our tests it moved some heavy elements' by next to nothing, and Bi's in Bi₂Se₃ by over half.", "The gradients are those of the magnetic state, whose order, uneven filling of the orbitals or slight distortion can give a site a gradient or an asymmetry that the structure's symmetry forbids.", "The remaining notes are on the crystal's structure and ground state.", "A partly filled 5f shell has several states in r²SCAN, and a calculation can end in one that is up to 0.1 eV per atom above the lowest, with another gap and another ranking of the magnetic orders.", "The ground state's moments on neptunium are the spins alone, without the orbital moments that spin–orbit coupling brings. The real moments on neptunium, and their order, may be quite different, or they may vanish.", "r²SCAN puts the filled 5f levels of neptunium too high and the empty ones too low, so the real gap may be much wider than r²SCAN's.", "With spin–orbit coupling a gap in r²SCAN+rVV10 is usually too narrow, so it needn't be nearer the real one than the gap without.", "r²SCAN+rVV10 can choose the wrong magnetic order, or give one to a crystal that really has none."], "caution": "The crystal's structure or ground state is in some doubt; see the notes after the results.", "values": {"sites": {"Np": {"isomer_shift_mm_per_s": -5, "quadrupole_coupling_mm_per_s": null}}}, "structure": {"cell": {"a": 6.824, "b": 7.29, "c": 12.013, "beta": 124.12}, "sites": [["Sr", "4e", 0.278, 0.0811, 0.7512], ["Np", "2a", 0, 0, 0], ["Zr", "2d", 0.5, 0, 0.5], ["S", "4e", 0.1477, 0.029, 0.2562], ["S", "4e", 0.2498, 0.6894, 0.0551], ["S", "4e", 0.3726, 0.2005, 0.0565]], "relaxed_in": "r²SCAN+rVV10", "starting_structure": "a calculated one from the Alexandria database"}, "ground_state": {"method": "r²SCAN+rVV10", "program": "dft", "energy_above_hull_meV_per_atom": 24, "magnetic_order": "antiferromagnetic"}, "notes_on_the_results": {"notes": ["At Np the calculation gives a quadrupole coupling eQVzz of +10.80 mm/s, from Vzz = +5.52 at 77° to its shortest bond (to S) and η = 0.84, with Vzz in 10²¹ V/m².", "No quadrupole coupling is given as a value, since the f shell may be partly filled, and this calculation can't be relied on for which of its orbitals are filled.", "No hyperfine field is given, since at Np it usually comes mostly from the 5f electrons' orbital moment, which needs spin–orbit coupling.", "The remaining notes are on the crystal's structure and ground state.", "The ground state's band edges weren't searched for again with spin–orbit coupling, so its gap with that may be too wide."]}, "run_times": {"this_property": ["r²SCAN+rVV10 single point with electric field gradients (40 atoms, 45 k-points, spin-polarised, 800 eV cutoff): 3.3 min on 32 vCPUs (Intel Xeon)."]}}